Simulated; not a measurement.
{"material": "amorphous SiO₂/largely crystalline HfO₂ with an oxide layer of 75% Dy and 25% Nb", "family": "dipole layers between amorphous silica and largely crystalline hafnia", "design": {"dopant": "Dy", "codopant": "Nb", "share": 25}, "added_cations_1e14_per_cm2": {"Dy": 5.44, "Nb": 1.81}, "method": "Learned potentials made this structure. NEP89 quenched the two films, and PET-MAD relaxed them, and then, with every mass set to 25 u, melted the middle of the stack at 5000 K, held it at 3200 K for 4.5 ps, cooled it to 1400 K in 9 ps and then to 100 K, and relaxed it. r²SCAN in our DFT code at 500 eV (PAW, Γ point, dipole correction) then relaxed it for up to 12 steps, towards 0.12 eV/Å. Atoms tagged 0 stayed where the potentials put them, and those tagged 2 moved as one body. The undoped stacks' and crystalline oxides' values were calculated beforehand in our DFT code, with the same PAW files. A threshold shift is the vacuum step of a blank, which is the same stack with a layer of HfO₂, less this stack's. The learned potential is poor for open 4f shells, so it melted Y in place of Dy, and only the DFT relaxation tells the two apart. There Dy is trivalent, with its 4f electrons held in the core, so their levels are left out of the gap.", "check_against_measurements": "This method missed its check: for six elements, differences between mean shifts were 0.32 V off, where 0.25 was allowed and predicting no change gives 0.44. That supports a large change's direction, and not its size. The other quantities are unchecked. Measured with Dy alone, in other stacks: about −0.25 V from a 1 nm cap, of which an unknown share reached the interface (Van Elshocht et al., Journal of Vacuum Science and Technology B 27, 209, 2009). No measured shift was compared for Nb.", "limits": "There is no silicon channel, gate metal or fixed charge, and the layer was put at the interface by hand. The potentials have no explicit long-range electrostatics. PET-MAD's energies favour large dipoles more than r²SCAN's do, so it probably exaggerates differences between layers. The slab's free faces can set its gap. The melt's height is fixed by an assumed volume for each oxide, which the added thickness mostly repeats.", "note": "This is one small glass. Its step scatters from glass to glass by 0.6 to 1.2 V, depending on the layer, so only the mean of many is a prediction. A state's shares are as our DFT code divides it among the atoms, and another division would give other shares.", "caution": "Some of these results are doubtful; see the notes after them.", "zero_of_the_shifts": "The blank only adds HfO₂ to HfO₂, which should shift nothing, yet its vacuum step lies 0.26 ± 0.05 V from that of the stack with no layer, for an unknown cause. So the zero of these shifts is unsure by about that much, and those from the blank were mostly more negative than the measured ones.", "threshold_shift_of_all_cells_V": {"mean": -0.32, "standard_error": 0.066, "cells": 128, "mean_from_the_stack_with_no_layer": -0.056}, "r2SCAN": {"vacuum_step_hafnia_less_silica_eV": -0.158, "slab_gap_eV": 3.599, "highest_filled_state_shares": {"Si": 0.0, "O": 0.95, "Hf": 0.05, "Dy": 0.0, "Nb": 0.0}, "lowest_empty_state_shares": {"Si": 0.02, "O": 0.4, "Hf": 0.12, "Dy": 0.1, "Nb": 0.36}, "threshold_shift_V": -1.695, "largest_force_left_eV_per_angstrom": 1.034, "dopants": {"Dy": {"effective_coordination_number": 4.83, "oxygen_bond_angstrom": 2.252, "share_of_its_oxygens_on_Si": 0.5, "share_of_its_oxygens_on_Hf": 0.54}, "Nb": {"effective_coordination_number": 4.1, "oxygen_bond_angstrom": 1.869, "share_of_its_oxygens_on_Si": 0.11, "share_of_its_oxygens_on_Hf": 0.89}}, "Si_O_Si_bridges": 41, "oxygens_on_one_Si": 14, "O_O_bonds": 0}, "structure_from_the_learned_potentials": {"cell_angstrom": [10.5, 10.5, 29.0], "elements": "Si Si Si O O O O O Si O O O O O O O O O Si O Si O O O Si O O O O O Si O Si O O Si Si O Si Si Si O O O Si O O O Si O O Si O Si Si O O O O O O O O Si O O O Si Si O Si Si Hf O O Hf Hf O Hf O O O O O O Hf O Hf O Hf Hf O O Hf Hf O O O O Hf O O Hf O O O O Hf Hf Hf O Hf O O O O O Hf O O O O O Hf O Hf Hf O Hf O O O Hf O Hf O O O O O Hf O O O Dy O Nb O O Dy O O Nb O Dy Dy O O O Dy Dy O O O O O", "tags": "1010001100100101101101001010101101011000111101100110110100011001010110001221222122211212222212121222111211211122111121211121212211112222212111211111111111111111111111", "positions_angstrom": [[5.173, 9.418, 10.314], [5.356, 6.507, 5.686], [5.578, 1.551, 9.003], [4.18, 5.397, 5.526], [1.628, 4.806, 5.454], [1.114, 8.47, 7.621], [5.307, 2.436, 10.345], [7.404, 1.6, 11.779], [8.049, 5.33, 5.898], [6.78, 2.412, 8.351], [9.474, 1.397, 10.068], [6.089, 2.103, 5.834], [2.906, 4.525, 7.75], [5.617, 3.623, 12.508], [0.042, 10.028, 5.822], [0.312, 8.278, 13.759], [3.651, 7.51, 12.813], [6.75, 5.894, 5.093], [3.383, 5.483, 8.957], [5.527, 9.108, 11.842], [1.043, 8.726, 6.028], [5.577, 8.054, 9.539], [2.514, 9.02, 5.469], [9.442, 9.755, 8.155], [0.349, 1.88, 9.343], [4.476, 9.098, 7.373], [3.59, 9.711, 9.969], [7.927, 3.803, 6.407], [2.358, 10.095, 12.127], [8.487, 1.21, 6.604], [0.996, 4.571, 10.785], [1.643, 1.073, 9.982], [0.017, 8.71, 8.778], [2.403, 5.289, 10.265], [3.513, 2.834, 5.813], [8.043, 6.148, 16.432], [8.981, 0.992, 11.614], [0.571, 7.324, 5.368], [4.574, 1.642, 6.186], [4.758, 7.742, 8.207], [5.83, 2.124, 11.91], [10.127, 1.801, 12.523], [6.005, 0.116, 9.627], [4.679, 1.144, 12.538], [0.358, 5.767, 5.807], [0.545, 3.471, 9.639], [0.896, 9.065, 10.163], [5.62, 6.753, 7.269], [9.351, 6.058, 8.333], [4.857, 5.152, 9.46], [8.519, 5.206, 9.449], [4.083, 9.208, 5.792], [0.064, 5.771, 11.283], [0.911, 2.602, 13.175], [9.804, 0.37, 7.026], [9.711, 7.416, 9.239], [4.896, 7.964, 5.067], [0.142, 5.61, 7.428], [4.504, 1.344, 7.791], [8.289, 1.24, 18.231], [1.571, 3.668, 12.043], [0.369, 1.413, 7.73], [4.37, 0.25, 5.368], [5.295, 7.732, 12.71], [9.456, 5.36, 5.072], [0.613, 3.433, 14.478], [3.315, 7.041, 8.373], [2.146, 10.147, 10.534], [3.292, 0.513, 13.17], [8.207, 6.273, 7.219], [3.06, 4.377, 6.126], [7.349, 2.369, 6.815], [5.443, 6.898, 15.915], [9.956, 5.22, 23.876], [6.459, 8.027, 23.932], [8.326, 10.429, 19.833], [1.209, 9.178, 23.501], [9.958, 10.47, 23.878], [8.207, 3.928, 23.505], [2.483, 8.979, 19.007], [1.208, 7.708, 22.11], [1.206, 5.184, 21.918], [2.956, 5.221, 23.872], [6.776, 5.214, 16.005], [4.023, 1.76, 15.792], [2.958, 1.345, 22.402], [2.192, 6.976, 16.122], [8.21, 9.177, 23.505], [6.455, 2.778, 23.933], [6.457, 1.341, 22.407], [1.207, 3.928, 23.5], [8.205, 2.457, 22.119], [4.392, 3.366, 18.875], [2.958, 6.594, 22.402], [8.126, 5.1, 19.871], [4.716, 10.434, 21.92], [8.515, 5.922, 18.022], [2.959, 8.031, 23.928], [4.713, 5.185, 21.92], [4.708, 3.928, 23.503], [2.96, 6.012, 20.009], [4.74, 0.622, 17.979], [1.355, 10.385, 19.814], [8.208, 7.707, 22.116], [6.469, 6.3, 20.272], [7.248, 7.56, 16.46], [8.207, 5.181, 21.922], [2.344, 7.955, 14.403], [9.485, 7.773, 18.717], [8.135, 1.818, 15.967], [4.71, 7.709, 22.114], [9.955, 1.342, 22.405], [10.163, 9.203, 19.877], [0.99, 0.95, 18.079], [9.343, 6.097, 15.505], [4.449, 5.407, 14.754], [8.207, 10.432, 21.923], [2.868, 7.385, 17.997], [6.457, 5.218, 23.879], [0.954, 6.537, 18.294], [1.788, 6.075, 13.828], [2.728, 1.293, 20.19], [1.206, 10.434, 21.918], [10.118, 2.392, 18.474], [9.961, 8.03, 23.928], [6.057, 2.093, 18.725], [4.711, 9.178, 23.503], [1.205, 2.457, 22.111], [1.02, 5.149, 19.72], [4.602, 6.241, 17.924], [6.64, 1.015, 20.295], [9.854, 6.405, 20.294], [6.459, 6.592, 22.406], [4.708, 2.459, 22.113], [9.957, 6.593, 22.404], [6.458, 10.468, 23.881], [2.959, 10.471, 23.871], [9.376, 0.391, 15.132], [2.956, 2.78, 23.926], [1.398, 3.709, 18.323], [4.871, 5.179, 19.667], [9.789, 3.906, 19.792], [9.958, 2.78, 23.93], [10.001, 1.196, 20.274], [6.592, 4.897, 10.549], [6.485, 0.193, 15.76], [4.762, 0.014, 16.125], [5.835, 7.872, 14.197], [6.678, 3.826, 19.623], [5.635, 3.513, 15.093], [9.868, 8.576, 16.944], [4.25, 8.552, 16.546], [10.29, 9.344, 15.352], [5.792, 6.381, 11.954], [3.52, 5.276, 12.808], [10.063, 7.855, 11.777], [9.51, 3.094, 16.737], [7.812, 8.716, 19.06], [7.43, 2.66, 14.426], [2.913, 2.037, 18.032], [0.709, 5.161, 15.672], [1.539, 9.638, 15.569], [3.711, 9.948, 14.303], [9.093, 9.883, 11.794], [2.233, 1.683, 13.494], [6.523, 2.671, 16.915]]}, "structure_after_r2SCAN": {"cell_angstrom": [10.5, 10.5, 29.0], "elements": "Si Si Si O O O O O Si O O O O O O O O O Si O Si O O O Si O O O O O Si O Si O O Si Si O Si Si Si O O O Si O O O Si O O Si O Si Si O O O O O O O O Si O O O Si Si O Si Si Hf O O Hf Hf O Hf O O O O O O Hf O Hf O Hf Hf O O Hf Hf O O O O Hf O O Hf O O O O Hf Hf Hf O Hf O O O O O Hf O O O O O Hf O Hf Hf O Hf O O O Hf O Hf O O O O O Hf O O O Dy O Nb O O Dy O O Nb O Dy Dy O O O Dy Dy O O O O O", "tags": "1010001100100101101101001010101101011000111101100110110100011001010110001221222122211212222212121222111211211122111121211121212211112222212111211111111111111111111111", "positions_angstrom": [[5.218, 9.46, 10.201], [5.356, 6.507, 5.686], [5.598, 1.511, 9.0], [4.18, 5.397, 5.526], [1.628, 4.806, 5.454], [1.114, 8.47, 7.621], [5.233, 2.213, 10.396], [7.499, 1.632, 11.5], [8.049, 5.33, 5.898], [6.78, 2.412, 8.351], [9.541, 1.327, 9.986], [6.089, 2.103, 5.834], [2.906, 4.525, 7.75], [5.853, 3.841, 12.206], [0.042, 10.028, 5.822], [0.33, 8.271, 13.274], [4.079, 7.199, 12.186], [6.75, 5.894, 5.093], [3.278, 5.51, 9.008], [5.601, 9.294, 11.752], [1.043, 8.726, 6.028], [5.57, 8.014, 9.541], [2.514, 9.02, 5.469], [9.442, 9.755, 8.155], [0.41, 1.842, 9.323], [4.476, 9.098, 7.373], [3.634, 9.749, 9.854], [7.927, 3.803, 6.407], [2.55, 9.946, 12.071], [8.487, 1.21, 6.604], [0.821, 4.546, 10.727], [1.684, 1.04, 10.002], [0.017, 8.71, 8.778], [2.122, 5.41, 10.164], [3.513, 2.834, 5.813], [8.065, 5.674, 15.815], [9.007, 0.977, 11.503], [0.571, 7.324, 5.368], [4.574, 1.642, 6.186], [4.758, 7.742, 8.207], [6.016, 2.196, 11.945], [10.106, 1.835, 12.439], [6.121, 0.021, 9.396], [4.745, 1.416, 12.72], [0.358, 5.767, 5.807], [0.514, 3.441, 9.548], [0.89, 9.04, 10.149], [5.62, 6.753, 7.269], [9.351, 6.058, 8.333], [4.636, 5.229, 9.859], [8.573, 5.122, 9.378], [4.083, 9.208, 5.792], [-0.225, 5.609, 11.288], [0.946, 2.558, 13.059], [9.804, 0.37, 7.026], [9.677, 7.42, 9.235], [4.896, 7.964, 5.067], [0.142, 5.61, 7.428], [4.504, 1.344, 7.791], [8.341, 0.8, 17.549], [1.553, 3.62, 11.899], [0.369, 1.413, 7.73], [4.37, 0.25, 5.368], [5.646, 7.766, 12.417], [9.456, 5.36, 5.072], [0.861, 3.358, 14.412], [3.315, 7.041, 8.373], [2.174, 10.078, 10.494], [3.42, 0.505, 13.115], [8.207, 6.273, 7.219], [3.06, 4.377, 6.126], [7.349, 2.369, 6.815], [5.442, 6.564, 15.552], [9.883, 4.985, 23.252], [6.386, 7.792, 23.308], [8.246, 10.151, 19.208], [1.136, 8.943, 22.876], [9.885, 10.235, 23.253], [8.133, 3.692, 22.881], [2.351, 8.74, 18.475], [1.135, 7.473, 21.486], [1.133, 4.949, 21.294], [2.883, 4.985, 23.248], [6.736, 4.841, 15.381], [3.94, 1.453, 15.397], [2.885, 1.109, 21.778], [2.384, 7.109, 15.482], [8.136, 8.942, 22.881], [6.381, 2.542, 23.308], [6.384, 1.106, 21.783], [1.134, 3.693, 22.876], [8.132, 2.222, 21.494], [4.157, 3.186, 18.366], [2.885, 6.359, 21.778], [8.054, 4.8, 19.274], [4.643, 10.198, 21.295], [8.568, 5.46, 17.392], [2.885, 7.795, 23.303], [4.64, 4.949, 21.296], [4.635, 3.693, 22.878], [2.851, 5.847, 19.416], [4.511, 0.402, 17.626], [1.208, 10.184, 19.201], [8.135, 7.472, 21.492], [6.426, 6.072, 19.64], [7.32, 7.112, 16.057], [8.134, 4.946, 21.298], [2.446, 7.96, 13.681], [9.23, 7.52, 17.96], [7.909, 1.44, 15.492], [4.637, 7.473, 21.49], [9.882, 1.107, 21.781], [10.045, 8.926, 19.064], [0.855, 0.702, 17.425], [9.315, 5.722, 14.819], [4.326, 5.144, 14.369], [8.134, 10.197, 21.298], [2.851, 7.193, 17.496], [6.384, 4.983, 23.255], [0.966, 6.218, 17.5], [1.878, 6.133, 13.247], [2.585, 1.08, 19.549], [1.133, 10.198, 21.294], [9.97, 2.148, 17.825], [9.888, 7.794, 23.304], [5.758, 1.907, 18.297], [4.638, 8.943, 22.879], [1.132, 2.222, 21.487], [0.91, 4.923, 19.059], [4.534, 5.92, 17.372], [6.599, 0.807, 19.678], [9.782, 6.195, 19.592], [6.386, 6.356, 21.782], [4.635, 2.224, 21.489], [9.884, 6.358, 21.78], [6.385, 10.233, 23.257], [2.886, 10.236, 23.247], [9.392, 0.332, 14.65], [2.882, 2.545, 23.302], [1.241, 3.505, 17.641], [4.788, 4.947, 19.146], [9.72, 3.628, 19.226], [9.885, 2.544, 23.305], [9.911, 0.927, 19.656], [6.721, 5.096, 10.534], [6.539, -0.25, 15.661], [4.788, -0.356, 15.898], [5.743, 7.773, 14.006], [6.517, 3.598, 19.13], [5.341, 3.155, 14.752], [9.914, 8.282, 16.22], [4.434, 8.33, 16.422], [10.457, 9.372, 14.87], [6.956, 6.96, 11.731], [3.508, 5.088, 12.361], [9.409, 7.643, 11.685], [9.139, 2.823, 16.191], [7.632, 8.454, 18.44], [6.854, 1.966, 13.895], [2.72, 1.846, 17.353], [0.883, 5.341, 15.245], [1.723, 9.62, 15.035], [3.953, 9.754, 14.019], [9.024, 9.875, 11.697], [2.196, 1.539, 13.274], [6.363, 2.394, 16.518]]}, "notes_on_the_results": {"known_limit": "Where our DFT code holds a lanthanide's 4f shell in the core, it uses pslibrary's PAW files with an added f projector. That projector was set by agreement with VASP, so a repeat in VASP isn't wholly independent. "}, "run_times": ["melt and quench of 2 cells with the learned potential PET-MAD, 64 runs (166 atoms): 2,020 to 5,031 s each on 4 vCPUs (AMD EPYC, Intel Xeon).", "r²SCAN relaxation in our DFT code, 128 runs (166 atoms): 117 to 952 s each on 16 vCPUs (AMD EPYC, Intel Xeon).", "HSE06 single point in our DFT code, 4 runs (166 atoms): 514 to 1,185 s each on 16 vCPUs (AMD EPYC, Intel Xeon)."]}